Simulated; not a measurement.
{"formula": "Sr2MgSnS5", "space_group": "Cmc2_1", "property": "spin–orbit splittings at the band edges", "method": {"name": "r²SCAN with spin–orbit coupling", "program": "dft", "known_error": "In our tests on 11 semiconductors with no atom heavier than tellurium, r²SCAN's split-off energies were typically 5% under the measured ones (in Carrier and Wei, arXiv:cond-mat/0403409), while its gaps are usually too narrow, and its spin splittings have had only one test against measurement (Sakano et al., arXiv:1205.3005)."}, "notes": ["The bands, and so the gap, were made self-consistent with spin–orbit coupling, with no atom moved.", "Coordinates of k are in the reciprocal axes of the conventional cell."], "values": {"r²SCAN_gap_without_the_coupling_eV": 1.0, "r²SCAN_gap_with_the_coupling_eV": 0.99, "valence_top_at": "near k = (0.01, 0.01, 0)", "conduction_bottom_at": "Γ", "valence_spin_splitting_meV": 5, "valence_spin_splitting_coefficient_α_eV_Å": 0.2, "conduction_spin_splitting_meV": 0, "conduction_spin_splitting_coefficient_α_eV_Å": 0.06}, "structure": {"cell": {"a": 3.914, "b": 18.247, "c": 12.132}, "sites": [["Sr", "4a", 0, 0.1267, 0], ["Sr", "4a", 0, 0.133, 0.3655], ["Mg", "4a", 0, 0.2244, 0.6457], ["Sn", "4a", 0, 0.4398, 0.2332], ["S", "4a", 0, 0.0389, 0.6158], ["S", "4a", 0, 0.2922, 0.0144], ["S", "4a", 0, 0.3167, 0.3003], ["S", "4a", 0, 0.3561, 0.6786], ["S", "4a", 0, 0.4993, 0.9044]], "relaxed_in": "r²SCAN", "starting_structure": "a calculated one from the Alexandria database"}, "ground_state": {"method": "r²SCAN", "program": "dft", "energy_above_hull_meV_per_atom": 67, "magnetic_order": "none"}, "notes_on_the_results": {"notes": ["Without the coupling, neither edge is a threefold level that lies clear of the other bands, so no split-off energy is given.", "Spins at the valence edge: the band's two branches lie 4.6 meV apart. The edge lies 0.011 Å⁻¹ from Γ, where time reversal makes them meet, and 1.1 meV higher than the band there. Near Γ they part by 2αk, with a linear coefficient α of 0.20 eV Å along [1 0 0] and next to nothing across it. The spins keep mostly to one axis, along [0 1 0]. Their component along it makes up 100% of their squared length, with each direction of k weighted by its splitting squared. Rashba's pattern makes up 49% of the spins' squared length, with the same weights.", "Spins at the conduction edge: the band's two branches lie within 1 meV of each other. Near Γ they part by 2αk, with a linear coefficient α of 0.06 eV Å along [1 0 0], under 0.05 along [0 1 0], and next to nothing at right angles to both. The spins circle round the point at right angles to k, in Rashba's pattern. Their component along any one axis makes up at most 81% of their squared length, with each direction of k weighted by its splitting squared. Rashba's pattern makes up 89% of the spins' squared length, with the same weights.", "The remaining notes are on the crystal's structure and ground state.", "At its size, the gap in r²SCAN is typically 20 to 40% too narrow, by our tests, and can be under half the real one."]}, "run_times": {"this_property": ["r²SCAN+SOC single point with band energies (18 atoms, 40 k-points, with a search for the band edges over many further k-points): 1.8 min on 16 vCPUs (AMD EPYC)."]}}